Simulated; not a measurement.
{"formula": "MgIrSn3", "space_group": "C2/m", "property": "orbital make-up of the electronic states", "method": {"name": "r²SCAN, with Löwdin's projections of the states", "program": "our DFT code", "known_error": "In our tests on 61 crystals, our DFT code and VASP agreed within 0.05 eV on a centre and 1 point on a share nine times in ten, but another choice of orbitals often changes a share by 10 to 60% of itself, and typically moves a centre by 0.1 eV, or by 0.3 for an early metal's d and 0.7 for a metal's p."}, "notes": ["Our DFT code projects the states on free atoms' orbitals, made orthogonal by Löwdin's method, and our own script averages over energy, so counts and shares are approximate.", "A shell's centre is the mean energy of the middle 80% of its filled states, over all its element's atoms, and its marks are the means around their 10% and 90% points. Its count includes its share of the bonds, so a formally empty shell has one too.", "Energies are from the Fermi level, and states are counted down to −12 eV, or −17 for Sn 5s and Sn 5p. A shell may have gaps between its marks, so its centre is a mean and needn't be a level. Weight in a distant band can pull a mark far out, and the centre too.", "Densities of states are of both spins, and are converged to about 5%, except beside narrow peaks and in dips. Those at the Fermi level are averaged over about 0.1 eV, so beside a steep edge they take in its tail.", "The rest of the states lies in shells that aren't named, such as most elements' outer s, or in no orbital, as between the atoms. Most metals' empty p shells aren't projected on, so their neighbours' counts and shares take in part of that weight.", "These states are calculated without spin–orbit coupling, which would split Ir 5d and Sn 5p.", "The remaining notes are on the crystal's structure and ground state.", "r²SCAN puts grey tin, the reference for Sn, about 0.1 eV per atom too far below white tin, the metal (against the real difference in Mehl et al., arXiv:2010.07168). So a metal's formation energy can be about 0.1 eV too high for each Sn atom, as our fit to measured intermetallics also finds, with a wide scatter. That changes its energy above the hull only where elemental Sn is a competing phase."], "structure": {"cell": {"a": 9.937, "b": 8.609, "c": 6.658, "beta": 125.71}, "sites": [["Mg", "4i", 0.0554, 0, 0.2509], ["Ir", "4i", 0.2655, 0, 0.1217], ["Sn", "4i", 0.4084, 0, 0.6377], ["Sn", "8j", 0.2014, 0.1977, 0.7466]], "relaxed_in": "r²SCAN", "starting_structure": "a calculated one from the Alexandria database"}, "values": {"filled_shells": {"Ir 5d": {"electrons_per_atom": 8.3, "centre_eV": -2.82, "lower_mark_eV": -4.7, "upper_mark_eV": -1.3}, "Sn 5s": {"electrons_per_atom": 1.5, "centre_eV": -7.19, "lower_mark_eV": -10.0, "upper_mark_eV": -2.4}, "Sn 5p": {"electrons_per_atom": 2.7, "centre_eV": -3.22, "lower_mark_eV": -7.8, "upper_mark_eV": -0.6}}, "states_at_the_fermi_level_per_eV_per_atom": 0.32, "mean_states_per_eV_per_atom_in_ranges_from_the_fermi_level": {"−1.5 to 0 eV": 0.49, "−0.3 to 0 eV": 0.39, "0 to 0.3 eV": 0.31, "0 to 1.5 eV": 0.32}, "shares_at_the_fermi_level_percent": {"Sn 5p": 64, "Ir 5d": 17, "Sn 5s": 8, "the rest": 11}, "states_at_the_fermi_level_per_eV_per_atom_of_its_element": {"Ir 5d": 0.27, "Sn 5s": 0.043, "Sn 5p": 0.34}}, "ground_state": {"method": "r²SCAN", "program": "our DFT code", "energy_above_hull_meV_per_atom": 87, "magnetic_order": "none"}, "notes_on_the_results": {"notes": ["Within 1.5 eV of the Fermi level the density of states, per eV and atom and averaged over about 0.1 eV, is highest (0.63) at the lower end of that range. Within 1.5 eV of the Fermi level it is lowest (0.26) at +0.50 eV."]}, "run_times": {"this_property": ["Our DFT code, r²SCAN single point with density of states (10 atoms, 252 k-points, 1,452-point k-mesh for the density of states): 47 s on 16 vCPUs (AMD EPYC)."]}}